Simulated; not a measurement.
{"formula": "Y2ZnS4", "space_group": "Pnma", "property": "vacancy", "of": {"defect": "Zn vacancy", "charge": 0}, "method": {"name": "r²SCAN supercell, relaxed in a fixed cell", "program": "dft", "known_error": "In 25 pure metals the vacancy's energy was 0.3 eV from the measured one on average and up to 1.1 eV off, and five vacancies other than O's in compounds with a gap were 0.2 to 1.1 eV too low; no alloy or metallic compound was checked, and of magnetic compounds only two oxides, whose O vacancies were 0.3 and 0.9 eV too high."}, "notes": ["It is in a supercell of 84 atoms that repeats every 10.1 Å.", "In the compound the chemical potential of Zn is at most its element's, and wherever it is lower, the vacancy costs less by as much.", "Only the neutral defect was calculated, though in a crystal with a gap a charged one may cost less.", "The remaining notes are on the crystal's structure and ground state.", "The gap in r²SCAN is typically 20 to 30% too narrow, by our tests."], "caution": "Some of these results are doubtful; see the notes after them.", "structure": {"cell": {"a": 13.518, "b": 7.892, "c": 6.306}, "sites": [["Y", "4a", 0, 0, 0], ["Y", "4c", 0.2336, 0.25, 0.4947], ["Zn", "4c", 0.4081, 0.25, 0.912], ["S", "4c", 0.0687, 0.25, 0.7414], ["S", "4c", 0.4096, 0.25, 0.2738], ["S", "8d", 0.1679, 0.5158, 0.2463]], "relaxed_in": "r²SCAN", "starting_structure": "a calculated one from the Materials Project"}, "values": {"formation_energy_with_its_atom_put_in_its_element_eV": 4.29, "element_as": "hcp Zn (space group P6_3/mmc)", "change_of_net_moment_muB": 0.0}, "ground_state": {"method": "r²SCAN", "program": "dft", "energy_above_hull_meV_per_atom": 17, "magnetic_order": "none"}, "notes_on_the_results": {"notes": ["With no atom moved, it would take 5.06 eV in a run without spin, and perhaps far less with spin.", "Relaxing moves the nearest atoms: 4 S by between 0.89 Å inwards and 0.36 Å outwards. The distances that shorten by 0.4 Å or more, to under 3.6 Å, are 1 S–S from 3.70 to 2.11 Å and 1 S–S from 3.95 to 3.42 Å.", "The crystal's gap in r²SCAN is 2.77 eV, and the vacancy leaves 2.0 empty states in it, about 2.4 eV above the valence band.", "A learned potential (PET-OMat) gave DFT its first guess, and found no other low minimum by pushing the atoms around this vacancy. Four further starting structures for DFT had a new bond between two of the vacancy's anions. One of those gave the lowest form. Also relaxed: the same site from a starting structure with bonded anions, 0.06 eV higher (its largest move is S's 0.99 Å and its shortest new contact is S–S at 2.12 Å); the same site from a starting structure with bonded anions, 0.28 eV higher (its largest move is S's 0.94 Å and its shortest new contact is S–S at 2.14 Å); the same site from its first guess, 0.42 eV higher (its largest move is S's 0.14 Å).", "The remaining notes are on the crystal's structure and ground state.", "Learned potentials relaxed some other structures of this formula and put them higher, and DFT didn't calculate them, so one may still be lower."]}, "run_times": {"this_property": ["The learned potential PET-OMat, relaxations of a supercell with a vacancy (83 atoms, 1 defect position): 61 s on 16 vCPUs (AMD EPYC).", "r²SCAN relaxation in a fixed cell, 7 runs (4 k-points): from 29 s (83 atoms, 5 steps) to 3.3 min (83 atoms, spin-polarised, 9 steps) on 16 vCPUs, summing to 8.1 min.", "r²SCAN single point, 17 runs (83 atoms): from 28 s to 91 s (both of those: 4 k-points, spin-polarised) on 16 vCPUs, summing to 14 min.", "r²SCAN single point, 2 runs (28 atoms): 20 s (12 k-points) and 42 s (36 k-points) on 4 vCPUs (Intel Xeon).", "Together these used 6.2 vCPU-hours.", "Its runs, timed or not, include those on the perfect crystal, but not any shared ones behind its element's energy."]}}